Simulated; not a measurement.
{"formula": "Tm2Ti2O7", "space_group": "Fd-3m", "property": "point defect", "of": {"defect": "Tm on Ti's site"}, "method": {"name": "HSE06 supercell at one k-point, with the atoms held where r²SCAN left them after a search in PBEsol, and corrected for its size, with the 4f electrons of Tm held in the core, as many as Tm³⁺ has", "program": "VASP 6.6.1, with our DFT code for the band gap and the permittivities, and pydefect 0.10.1 for the correction", "known_error": "This sort of defect wasn't checked systematically, but donors' levels deeper than 0.1 eV were 0.3 eV from measured ones on average, and anion vacancies' 0.5 eV; any level at which the 4f shell of Tm gains or loses an electron is missing, and so is any charge that needs one."}, "notes": ["Charges from +3 to −1 were calculated, in a supercell of 88 atoms whose images lie 10.0 Å apart. There, at one mean-value k-point, away from Γ, VASP relaxed 18 defect structures with PBEsol, and then, with r²SCAN, the best at each charge that the defect held. A relaxation stops, often at its first step in the second functional, once it is predicted to gain under 4 meV more in the first or 8 meV in the second, and that gain is counted. One that runs out of steps may have up to 50 meV left. The size correction (after Kumagai and Oba) uses a static permittivity of over 200.", "This Tm has no valence electron left to give once the defect's charge is −1, so at +1 and +3 the further holes are on the host's atoms. Only the nearest neighbours are listed, so longer bonds may be left out.", "The remaining notes are on the crystal's structure and ground state.", "A real form can lie above another if it is made at high pressure or temperature. DFT can also misrank two forms, as r²SCAN puts rutile above anatase, and hcp Co above bcc.", "Tm is calculated as trivalent, with its 4f electrons held in the core, so their moment and levels are left out. Its PAW file is pslibrary's, regenerated with an added f projector that was set by agreement with VASP.", "Tm's empty 4f level may really lie below the conduction band, and narrow the gap.", "The gap in r²SCAN is usually too narrow, unless a real 4f level lies inside it."], "caution": "Some of these results are doubtful; see the notes after them.", "structure": {"origin_choice": 2, "cell": {"a": 9.996}, "sites": [["Tm", "16c", 0, 0, 0], ["Ti", "16d", 0.5, 0.5, 0.5], ["O", "8a", 0.125, 0.125, 0.125], ["O", "48f", 0.4176, 0.125, 0.125]], "relaxed_in": "r²SCAN", "starting_structure": "a calculated one from the Materials Project"}, "values": {"host_band_gap_eV": 4.41, "stable_charges": [3, 2, 1, -1], "transition_levels": [{"charges": "+3/+2", "above_valence_band_eV": 0.19, "below_conduction_band_eV": 4.22}, {"charges": "+2/+1", "above_valence_band_eV": 1.24, "below_conduction_band_eV": 3.17}, {"charges": "+1/-1", "above_valence_band_eV": 1.3, "below_conduction_band_eV": 3.11}]}, "ground_state": {"method": "r²SCAN", "program": "our DFT code", "energy_above_hull_meV_per_atom": 16, "magnetic_order_without_4f_moments": "none"}, "notes_on_the_results": {"notes": ["VASP then ran HSE06 on six of the defect's structures and on the perfect cell, with the atoms held. Those are the states that were stable in r²SCAN or might become so, and the hybrid hasn't tested any other charge. The valence-band top is the perfect cell's highest level, moved by r²SCAN's step from its k-point to the true top, and the gap of 4.4 eV is HSE06's by our DFT code. The 4f electrons of Tm are held in the core, so any band edge, level or trapping that they would bring is left out.", "As the Fermi level rises through the gap, the defect's charge goes from +3 to +2, then +1, then −1. (+3/+2) lies 0.19 eV above the valence-band top and 4.22 eV below the conduction-band bottom. (+2/+1) lies 1.24 eV above the valence-band top and 3.17 eV below the conduction-band bottom. (+1/−1) lies 1.30 eV above the valence-band top and 3.11 eV below the conduction-band bottom. It takes more than one electron at once (negative U), and there the charge 0 lies 0.52 eV higher.", "Counting from the valence-band top, the study from r²SCAN's energies, in the same gap, has (+3/+2) at 0.51 eV; (+2/−1) at 1.18 eV.", "At a charge of −1, it has 8 O at 2.19 to 2.65 Å, where Ti had 6 O at 1.95 Å, and lies 0.5 Å off the site, and 3 O atoms have moved 0.7 to 0.8 Å towards the defect's site. At a charge of +1, it has 7 O at 2.10 to 2.27 Å, where Ti had 6 O at 1.95 Å, and lies 0.3 Å off the site, and 2 O atoms have moved 1.3 Å off their sites, and two O have formed a bond of 1.48 Å. At a charge of +2, with one unpaired electron and 83% of the atoms' spin on two O, it has 8 O at 2.16 to 2.41 Å, where Ti had 6 O at 1.95 Å, and lies 0.7 Å off the site, and one O atom has moved 1.3 Å off its site, and two O have formed a bond of 1.34 Å. At a charge of +3, it has 8 O at 2.13 to 2.35 Å, where Ti had 6 O at 1.95 Å, and lies 0.7 Å off the site, and one O atom has moved 1.3 Å off its site, and two O have formed a bond of 1.33 Å.", "At a charge of +3, HSE06 leaves a force of 1.1 eV/Å, net of any in the perfect cell, on an atom, so that state might gain up to some tenths of an eV by relaxing.", "That near the valence-band top, and at so high a charge, (+3/+2) may not lie in the gap at all, given the error of the correction for the cell's size.", "In the study in r²SCAN, the last hole at a charge of +3 is bound hardly more deeply, if at all, than one that traps itself in the perfect crystal, which gains 0.43 eV with its self-interaction avoided. So it may belong or pass to the host, and that charge may not be stable. In such a compound of Ti, HSE06's gap may be too wide as well as too narrow, and the levels' depths err with it.", "The remaining notes are on the crystal's structure and ground state.", "The crystal lies 16 meV per atom above another structure of this formula, one from the Materials Project in space group P2_1."]}, "run_times": {"this_property": ["Our DFT code, r²SCAN single point (22 atoms, 4×4×4 k-mesh): 8 s on 4 vCPUs (AMD EPYC).", "Our DFT code, HSE06 single point with band energies (22 atoms, 3×3×3 k-mesh, bands at 1 k-point): 32 s on 16 vCPUs (AMD EPYC).", "Our DFT code, r²SCAN single point with band energies (22 atoms, 4×4×4 k-mesh, bands at 4 k-points): 5 s on 4 vCPUs (AMD EPYC).", "Our DFT code, r²SCAN DFPT Γ-point phonons, permittivity and Born charges with their ground state (22 atoms, 4×4×4 k-mesh, 6×6×6 k-mesh for the field's response in a reduced basis): 6.0 min on 16 vCPUs (AMD EPYC).", "pydefect, finite-size charge corrections, 30 runs: 2 to 4 s each on 4 vCPUs, summing to 80 s.", "Its runs, timed or not, include those on the perfect crystal, and the semilocal search for the defect's structures."]}}